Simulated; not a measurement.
{"formula": "La4Sn2P", "space_group": "C2/m", "property": "magnetic ordering temperature, exchange couplings and magnons", "method": {"name": "r²SCAN linear response, with a classical Monte Carlo", "program": "The DFT code and UppASD 6.0.2"}, "notes": ["The spins are turned slightly, with all the electrons free to relax, and the energy is mapped on E = −Σ J e·e over pairs of unit vectors, so a positive J favours parallel spins.", "The response is on a k-mesh of 450 points, with 82 empty bands and a smearing of 0.1 eV.", "The model leaves out anisotropy, which can hold a collinear order against a small gain.", "The Curie–Weiss temperature is much rougher than an ordering temperature, and can have the wrong sign where couplings compete.", "A coupling's neighbours are the number of such pairs that an atom of its first site has, on average.", "An element's sites are numbered as they come in the structure.", "The values leave out spin–orbit coupling.", "The remaining notes are on the crystal's structure and ground state.", "r²SCAN can give a metal moments that are too large, or that the real one lacks, and can choose the wrong order."], "caution": "Some of these results are doubtful; see the notes after them.", "structure": {"cell": {"a": 12.403, "b": 4.654, "c": 9.165, "beta": 122.4}, "sites": [["La", "4i", 0.0887, 0, 0.3678], ["La", "4i", 0.329, 0, 0.9256], ["Sn", "4i", 0.3712, 0, 0.3384], ["P", "2a", 0, 0, 0]], "relaxed_in": "r²SCAN", "starting_structure": "a calculated one from the Alexandria database"}, "values": {"curie_temperature_K": null, "mean_field_temperature_K": null, "curie_weiss_temperature_K": 218, "model_keeps_the_order": false, "magnon_bandwidth_meV": null, "mean_spins_with_what_they_induce_μB": {"La1": 0.72}, "chief_couplings": [{"pair": "La1–La1", "distance_Å": 4.05, "neighbours": 1, "J_meV": 9.9}, {"pair": "La1–La1", "distance_Å": 4.11, "neighbours": 2, "J_meV": 16.8}, {"pair": "La1–La1", "distance_Å": 4.65, "neighbours": 2, "J_meV": 10.5}, {"pair": "La1–La1", "distance_Å": 5.86, "neighbours": 1, "J_meV": -2.7}, {"pair": "La1–La1", "distance_Å": 6.62, "neighbours": 4, "J_meV": 2.0}, {"pair": "La1–La1", "distance_Å": 7.49, "neighbours": 2, "J_meV": -2.5}, {"pair": "La1–La1", "distance_Å": 7.76, "neighbours": 2, "J_meV": -2.2}]}, "ground_state": {"method": "r²SCAN", "program": "dft", "energy_above_hull_meV_per_atom": 74, "magnetic_order": "ferromagnetic", "kind_of_order_is_decided_in_this_method": false}, "notes_on_the_results": {"notes": ["No d or f shell in it has a moment of over 0.25 μB, so the model takes the atoms with the largest moments for its spins. Such moments needn't act as rigid spins, so its temperatures may be far off.", "In this calculation it is a metal.", "All of one atom's couplings add up to: La1 +56.4 meV. The model fades them out between 7 and 14 Å, and each sum is of the faded ones, though the chief couplings are given whole.", "Cooled in UppASD, the model ends in another collinear order, 14 meV per spin below this order. That gain is 33.0% of the cooled state's energy. In that state the La1–La1 pairs at 5.86 Å that are parallel in this order have a mean cosine of −1.00, and the La1–La1 pairs at 7.49 Å that are parallel in this order have a mean cosine of −1.00.", "In a classical Monte Carlo (UppASD) the cooled state orders at 240 K, against 326 K in mean field. Since that state isn't the collinear order that was calculated, neither of its temperatures is given as a value. Couplings from small turns may not hold so far from the calculated order, so they suggest only that turning some spins would lower it. Moments this small change their size as they turn, which the model leaves out, so the temperatures may be wrong by a factor of two or more.", "The remaining notes are on the crystal's structure and ground state.", "The magnetic order is undecided, since a rougher run with opposed spins, which are slight within the atomic spheres, ended near or below parallel spins and wasn't followed up."]}, "run_times": {"this_property": ["r²SCAN single point (7 atoms, 72 k-points, spin-polarised, light settings): 16 s on 4 vCPUs (AMD EPYC).", "r²SCAN single point with exchange couplings (7 atoms, 450 k-points, spin-polarised): 20 min on 16 vCPUs (AMD EPYC).", "UppASD, classical Heisenberg Monte Carlo temperature scan with the model's ground state (2 spins and 102 couplings per cell, supercells of some thousands of spins): 44 s on 16 vCPUs (AMD EPYC).", "Together these used 5.6 vCPU-hours."]}}